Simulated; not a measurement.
{"formula": "CaCuTi(PO4)3", "space_group": "R3c", "property": "Bader charges", "method": {"name": "r²SCAN, with Bader's analysis of the density", "program": "our DFT code", "known_error": "In our tests on over 100 crystals, our DFT code's and VASP's mean charges of an element differed by 0.01 e in the median, and by about 0.3 e at most, in perchlorates, where our DFT code's match a calculation with all the electrons."}, "notes": ["Sites are numbered by element in the order of the structure's list, and are given only where an element's atoms differ by 0.05 e or more.", "A Bader charge is not an oxidation state: in a salt it's usually smaller, and in an alloy it also counts how the atoms share the space.", "Our own script averages the atoms' charges, and gives any maximum of the density on a bond between two like atoms of a non-metal or metalloid to those atoms.", "The remaining notes are on the crystal's structure and ground state.", "r²SCAN can choose the wrong magnetic order, or give one to a crystal that really has none."], "caution": "The crystal's structure or ground state is in some doubt; see the notes after the results.", "values": {"mean_charges_e": {"Ca": 1.69, "Cu": 1.64, "Ti": 2.46, "P": 3.9, "O": -1.46}, "charges_of_unlike_sites_e": {"O1": -1.43, "O2": -1.5, "O3": -1.44, "O4": -1.45}, "mean_basin_volumes_Å3": {"Ca": 13.1, "Cu": 7.5, "Ti": 6.8, "P": 2.8, "O": 15.7}}, "structure": {"cell": {"a": 8.509, "c": 21.642}, "sites": [["Ca", "6a", 0, 0, -0.0009], ["Cu", "6a", 0, 0, 0.1435], ["Ti", "6a", 0, 0, 0.3506], ["P", "18b", 0.0435, 0.3794, 0.4124], ["O", "18b", 0.0273, 0.209, 0.6866], ["O", "18b", 0.0306, 0.1913, 0.4121], ["O", "18b", 0.1537, 0.4734, 0.471], ["O", "18b", 0.1683, 0.4808, 0.7482]], "relaxed_in": "r²SCAN", "starting_structure": "a calculated one from the Materials Project"}, "ground_state": {"method": "r²SCAN", "program": "our DFT code", "energy_above_hull_meV_per_atom": 48, "magnetic_order": "antiferromagnetic"}, "notes_on_the_results": {"notes": ["The remaining notes are on the crystal's structure and ground state.", "Without a U, the gap in r²SCAN of a compound with moments on an open d shell can be several times too narrow."]}, "run_times": {"this_property": ["Our DFT code, r²SCAN single point with Bader charges (36 atoms, 108 k-points, spin-polarised): 89 s on 16 vCPUs (AMD EPYC)."]}}